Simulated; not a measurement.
{"series": "Exchange of Et in MEt4 with H2S, in the gas", "what_changes": "the central atom, M", "about": "These values are gathered from the members' own records, and the series may have further members that aren't given here. A pair of members is compared in the methods that have both. The methods disagree on it if two put it in opposite orders, each by more than any stated margin, and it's otherwise too close to tell if one is within that margin. Signs are counted likewise. A percentage is null where the mean size is within the margin. Agreement between methods doesn't show that they're right.", "quantities": [{"quantity": "the reaction's enthalpy at 298 K, in kJ/mol", "methods_and_checks": ["Single points, in Gaussian bases, on PBE0-D3(BJ) structures, with shared vibrational and spin–orbit terms. CCSD(T) is in a triple-zeta basis, with MP2's correction to quadruple zeta. A member may never have been made. The check that follows covers only the members that are marked as within it. On 30 measured exchange enthalpies (nearly all the mean, per ligand, of replacing all of a centre's halides, methyls or hydrides with HF or water), ωB97M-V is off by a mean of 5 kJ/mol (11%), and passes the marks that were set beforehand."], "members": [{"member": "TiEt4", "ωB97M-V": -138.8, "PBE0-D3(BJ)": -144.1, "r²SCAN-D4": -147.4, "ωB97M(2)": -148.0, "CCSD(T)": -143.3}, {"member": "ZrEt4", "ωB97M-V": -156.2, "PBE0-D3(BJ)": -156.4, "r²SCAN-D4": -160.5, "ωB97M(2)": -161.3, "CCSD(T)": -158.0}, {"member": "HfEt4", "ωB97M-V": -150.1, "PBE0-D3(BJ)": -152.5, "r²SCAN-D4": -155.1, "ωB97M(2)": -153.5, "CCSD(T)": -154.2}, {"member": "SiEt4", "ωB97M-V": -69.6, "PBE0-D3(BJ)": -74.4, "r²SCAN-D4": -75.3, "ωB97M(2)": -71.5, "CCSD(T)": -69.9}, {"member": "GeEt4", "ωB97M-V": -72.5, "PBE0-D3(BJ)": -77.7, "r²SCAN-D4": -78.8, "ωB97M(2)": -74.0, "CCSD(T)": -70.7}, {"member": "SnEt4", "ωB97M-V": -94.3, "PBE0-D3(BJ)": -99.5, "r²SCAN-D4": -102.0, "ωB97M(2)": -95.8, "CCSD(T)": -92.6}], "agreement": {"margin": 4.0, "all methods": {"on_each_member's_sign": {"agree": 6, "disagree": 0}, "on_each_pair's_order": {"agree": 13, "disagree": 0, "too_close_to_tell": 2}}, "PBE0-D3(BJ) against ωB97M-V": {"on_each_member's_sign": {"agree": 6, "disagree": 0}, "on_each_pair's_order": {"agree": 13, "disagree": 0, "too_close_to_tell": 2}, "mean_difference": -3.85, "mean_absolute_difference_as_percent_of_the_mean_size": 3.4, "mean_absolute_difference_in_changes_between_members_as_percent_of_their_mean_size": 4.8}, "r²SCAN-D4 against ωB97M-V": {"on_each_member's_sign": {"agree": 6, "disagree": 0}, "on_each_pair's_order": {"agree": 14, "disagree": 0, "too_close_to_tell": 1}, "mean_difference": -6.27, "mean_absolute_difference_as_percent_of_the_mean_size": 5.5, "mean_absolute_difference_in_changes_between_members_as_percent_of_their_mean_size": 4.3}, "ωB97M(2) against ωB97M-V": {"on_each_member's_sign": {"agree": 6, "disagree": 0}, "on_each_pair's_order": {"agree": 14, "disagree": 0, "too_close_to_tell": 1}, "mean_difference": -3.77, "mean_absolute_difference_as_percent_of_the_mean_size": 3.3, "mean_absolute_difference_in_changes_between_members_as_percent_of_their_mean_size": 7.2}, "CCSD(T) against ωB97M-V": {"on_each_member's_sign": {"agree": 6, "disagree": 0}, "on_each_pair's_order": {"agree": 13, "disagree": 0, "too_close_to_tell": 2}, "mean_difference": -1.2, "mean_absolute_difference_as_percent_of_the_mean_size": 2.1, "mean_absolute_difference_in_changes_between_members_as_percent_of_their_mean_size": 7.1}}}, {"quantity": "the saddle point's enthalpy over the separate reactants at 298 K, in kJ/mol", "methods_and_checks": ["Single points, in Gaussian bases, on PBE0-D3(BJ) structures, with shared vibrational and spin–orbit terms. CCSD(T) is in a triple-zeta basis, with MP2's correction to quadruple zeta. A member may never have been made. The check that follows covers only the members that are marked as within it. A check on 9 measured activation energies (of β-hydride elimination from alkyls of B, Al and Ga, and of the decay of SiH4, Si2H6 and GeH4) missed its marks, as only 5 gave a saddle in PBE0. With ωB97M-V added for such saddles, 9 of the same cases give one, and ωB97M-V is off by a mean of 10 kJ/mol (6.3%), and most on Si2H6, whose saddle lies under its products. Its changes between like molecules are 83% off, and too few are clear for a verdict. Any complex of the two reactants isn't calculated here. Where a Lewis acid meets a base such as NH3 or H2O, the barrier from their complex can be higher by 100 kJ/mol or more."], "members": [{"member": "TiEt4", "ωB97M-V": 31.2, "PBE0-D3(BJ)": 12.1, "r²SCAN-D4": 11.4, "ωB97M(2)": 24.8, "CCSD(T)": 22.4}, {"member": "ZrEt4", "ωB97M-V": 2.5, "PBE0-D3(BJ)": -6.8, "r²SCAN-D4": -8.5, "ωB97M(2)": 1.1, "CCSD(T)": 0.8}, {"member": "HfEt4", "ωB97M-V": 11.2, "PBE0-D3(BJ)": -1.9, "r²SCAN-D4": -4.6, "ωB97M(2)": 8.3, "CCSD(T)": 7.4}, {"member": "SiEt4", "ωB97M-V": 207.5, "PBE0-D3(BJ)": 190.8, "r²SCAN-D4": 189.3, "ωB97M(2)": 212.4, "CCSD(T)": 212.4}, {"member": "GeEt4", "ωB97M-V": 191.5, "PBE0-D3(BJ)": 177.1, "r²SCAN-D4": 174.2, "ωB97M(2)": 197.8, "CCSD(T)": 199.4}, {"member": "SnEt4", "ωB97M-V": 137.7, "PBE0-D3(BJ)": 117.7, "r²SCAN-D4": 110.3, "ωB97M(2)": 142.6, "CCSD(T)": 141.8}], "agreement": {"margin": 4.0, "all methods": {"on_each_member's_sign": {"agree": 4, "disagree": 1, "too_close_to_tell": 1}, "on_each_pair's_order": {"agree": 14, "disagree": 0, "too_close_to_tell": 1}}, "PBE0-D3(BJ) against ωB97M-V": {"on_each_member's_sign": {"agree": 4, "disagree": 0, "too_close_to_tell": 2}, "on_each_pair's_order": {"agree": 15, "disagree": 0}, "mean_difference": -15.4, "mean_absolute_difference_as_percent_of_the_mean_size": 15.9, "mean_absolute_difference_in_changes_between_members_as_percent_of_their_mean_size": 4.4}, "r²SCAN-D4 against ωB97M-V": {"on_each_member's_sign": {"agree": 4, "disagree": 1, "too_close_to_tell": 1}, "on_each_pair's_order": {"agree": 14, "disagree": 0, "too_close_to_tell": 1}, "mean_difference": -18.2, "mean_absolute_difference_as_percent_of_the_mean_size": 18.8, "mean_absolute_difference_in_changes_between_members_as_percent_of_their_mean_size": 5.7}, "ωB97M(2) against ωB97M-V": {"on_each_member's_sign": {"agree": 5, "disagree": 0, "too_close_to_tell": 1}, "on_each_pair's_order": {"agree": 15, "disagree": 0}, "mean_difference": 0.9, "mean_absolute_difference_as_percent_of_the_mean_size": 4.6, "mean_absolute_difference_in_changes_between_members_as_percent_of_their_mean_size": 5.6}, "CCSD(T) against ωB97M-V": {"on_each_member's_sign": {"agree": 5, "disagree": 0, "too_close_to_tell": 1}, "on_each_pair's_order": {"agree": 15, "disagree": 0}, "mean_difference": 0.433, "mean_absolute_difference_as_percent_of_the_mean_size": 5.4, "mean_absolute_difference_in_changes_between_members_as_percent_of_their_mean_size": 6.9}}}]}